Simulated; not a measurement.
{"formula": "Ti3MoGa2C2", "space_group": "P3m1", "property": "optical response and colour of a metal", "method": {"name": "r²SCAN", "program": "dft", "known_error": "In our tests on 21 metals, its reflectance near 633 nm missed the measured one by 4 percentage points in the median, but by 19 to 28 in copper, TiN and AuAl₂, and in an earlier test by 38 in VN."}, "notes": ["The spectrum is that of independent particles, without local fields or spin–orbit coupling. The free electrons' damping isn't calculated, but taken as 0.1 eV. The transitions between bands are smeared by 0.1 eV, and their lifetimes, which would smooth peaks and dips, are left out.", "A reflectance is a flat surface's at normal incidence, and the colour is that of its mirror reflection in daylight. They and ε are means over polarisations. The film is free-standing and has that mean ε, and the sunlight is AM1.5G. The sphere is far smaller than the wavelength, and a value for a range is a mean over photon energy.", "The lowest plasmon is taken as the first energy at which ε₁ rises through zero with an ε₂ under 2, or under 5 if that zero is sharp. The strongest peak of energy loss can lie far higher. Over 8 eV ε₁ often grazes zero, so the plasmon can be many eV wide, and another zero could have counted. Its energy hasn't been tested against measurement."], "structure": {"cell": {"a": 3.053, "c": 13.294}, "sites": [["Ti", "1a", 0, 0, 0], ["Ti", "1a", 0, 0, 0.3287], ["Ti", "1b", "1/3", "2/3", 0.5016], ["Mo", "1b", "1/3", "2/3", 0.8264], ["Ga", "1a", 0, 0, 0.665], ["Ga", "1b", "1/3", "2/3", 0.1642], ["C", "1c", "2/3", "1/3", 0.4145], ["C", "1c", "2/3", "1/3", 0.9155]], "relaxed_in": "r²SCAN", "starting_structure": "a calculated one from the Open Quantum Materials Database"}, "values": {"unscreened_plasma_energy_of_free_electrons_eV": 2.53, "least_unscreened_plasma_energy_over_polarisations_eV": 1.54, "polarisation_of_plasmon_and_onset": "across c", "lowest_plasmon_eV": 17.44, "interband_onset_eV": null, "reflectance_percent": {"450 nm": 50, "550 nm": 51, "633 nm": 49, "650 nm": 50}, "permittivity_at_633_nm": {"ε1": 6.5, "ε2": 19}, "interband_ε2": {"0.5 eV": 58, "0.75 eV": 31, "1 eV": 32, "1.25 eV": 28, "1.5 eV": 25, "2 eV": 19, "3 eV": 17, "5 eV": 14}, "colour_CIELAB": {"L*": 76, "a*": -1, "b*": 0, "C*": 1}, "sunlight_absorbed_by_an_opaque_piece_percent": 47, "daylight_through_a_10_nm_film_percent": 22, "width_of_hyperbolic_range_eV": 0.0, "absorption_of_a_small_sphere_in_water_um2_per_um3": {"400 to 700 nm": 12, "700 to 1350 nm": 4.5}, "mean_interband_ε2_from_800_to_2500_nm": 32}, "ground_state": {"method": "r²SCAN", "program": "dft", "energy_above_hull_meV_per_atom": 24, "magnetic_order": "none"}, "notes_on_the_results": {"notes": ["The free electrons' plasma energy is 2.53 eV (2.9 across c and 1.5 along c). The plasmon is given for light polarised across c, where the crystal conducts best. That polarisation's ε₁ first rises through zero at 0.69 eV, but with an ε₂ of 37 that is too damped to count as a plasmon. The lowest zero that is sharp, or has little loss, is the plasmon at 17.44 eV.", "Up to 8 eV, the mean ε₂ of the transitions between bands has a local peak of 14 at 5.0 eV. For light polarised across c, the ε₂ of the transitions between bands is already over 1 at 0.3 eV, the lowest energy that is looked at, so no onset is given. A clear window, in which it stays under 1 just above the plasmon, is looked for only where the plasmon lies under 5 eV.", "At 633 nm, depending on the polarisation, it reflects 50% across c and 47% along c, a contrast of 3 points.", "Between 0.5 and 5 eV, a small sphere of it in water absorbs with its most prominent peak at 3.84 eV, where its cross-section for each volume is 35 μm² per μm³ and ε is 0.91 + 9.3i for the polarisation that absorbs most. The sphere's plasmon needs ε₁ near −3.5 and a small ε₂.", "From 4.46 eV to 5.45 eV, ε₁ is negative for one polarisation and positive for another, and that is the widest of several such stretches. But to count as hyperbolic it has to be larger in size than ε₂ in both, and no such range is 0.05 eV wide. Within that stretch it comes nearest at 5.07 eV, where ε is −2.7 + 13i across c and 3.3 + 16i along c."]}, "run_times": {"this_property": ["r²SCAN single point with independent-particle optics (8 atoms, 784 k-points, 98 bands, k·p interpolation between the k-points): 65 s on 4 vCPUs (AMD EPYC)."]}}